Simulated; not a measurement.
{"formula": "Ba2Sr2PdAu2", "space_group": "C2/m", "property": "plasma frequency and Fermi velocity", "method": {"name": "r²SCAN", "program": "The DFT code and BoltzTraP2 26.3.1", "known_error": "In our tests on 28 metals, its plasma frequencies missed the measured ones by 13% in the median and were mostly too high, most of all in the magnets Fe and FeSn, at 1.7 and 2.6 times the measured."}, "notes": ["BoltzTraP2 interpolated the bands from 4888 irreducible k-points. The sums over the Fermi surface are at 300 K, without spin–orbit coupling. The plasma frequency is Drude's, unscreened. All electrons are taken to have one mean free path λ, which isn't calculated. Correlations that make electrons heavier are left out."], "structure": {"cell": {"a": 15.399, "b": 4.363, "c": 8.557, "beta": 117.38}, "sites": [["Ba", "4i", 0.4639, 0, 0.23], ["Sr", "4i", 0.2147, 0, 0.2791], ["Pd", "2a", 0, 0, 0], ["Au", "4i", 0.1133, 0, 0.5424]], "relaxed_in": "r²SCAN", "starting_structure": "a calculated one from the Alexandria database"}, "values": {"plasma_frequency_eV": 2.52, "rms_fermi_velocity_1e5_m_per_s": 3.82, "resistivity_times_mean_free_path_1e-16_ohm_m2": 32.8, "lowest_plasma_frequency_eV": 2.25, "highest_plasma_frequency_eV": 2.86, "resistivity_times_mean_free_path_along_best_axis_1e-16_ohm_m2": 28.5, "resistivity_times_mean_free_path_along_worst_axis_1e-16_ohm_m2": 39.1}, "ground_state": {"method": "r²SCAN", "program": "dft", "energy_above_hull_meV_per_atom": 58, "magnetic_order": "none"}, "notes_on_the_results": {"notes": ["The plasma frequency is 2.86 eV at 9° from the normal to the bc plane, 2.41 along b and 2.25 at 9° from c, with a root mean square of 2.52. On their own k-mesh, these sums have 0.61 states per eV and atom at the Fermi level.", "The resistivity times λ is 28.5 × 10⁻¹⁶ Ω m² at 5° from the normal to the bc plane, 32.4 along b and 39.1 at 5° from c, with a harmonic mean of 32.8."]}, "run_times": {"this_property": ["r²SCAN single point with band energies, 12 runs (7 atoms, 200 k-points): from 11 s (bands at 95 k-points) to 40 s (bands at 1,629 k-points) on 16 vCPUs (AMD EPYC), summing to 4.5 min.", "BoltzTraP2, band interpolation and Boltzmann transport, 4 runs (7 atoms, 5 bands): from 3 s (95 irreducible k-points) to 15 s (1,675 irreducible k-points) on 4 vCPUs (AMD EPYC), summing to 28 s.", "BoltzTraP2, band interpolation and Boltzmann transport (7 atoms, 5 bands, 4,888 irreducible k-points): 49 s on 32 vCPUs (Intel Xeon).", "Together these used 99 vCPU-minutes."]}}